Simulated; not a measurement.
{"step": "cyclo[CCHCHCHCH]* → CHCHCHCHC*", "face": "Ni(111)", "about": "Part of a network of reactions for the thermal atomic layer deposition of Ni on itself. The slab was cut from the crystal at rev-vdW-DF2's lattice (a = 3.497 Å), and is 6.1 Å thick, with its lowest 50% of atoms held. It's a magnet in rev-vdW-DF2, with up to 0.7 μB on an atom, and the learned potentials that proposed its structures take no spin. In rev-vdW-DF2's tests of this slab with Cl, CO and an adatom, a finer k-mesh than the energies' moved an energy of adsorption by up to 0.01 eV (0.8%), a wider cell (where the site was the same) by 0.007 eV (0.4%), and more held layers by 0.01 eV (0.6%), where the percentages are of those energies' mean size. r²SCAN+rVV10 makes the clean slab a stronger magnet than rev-vdW-DF2 does (0.81 μB an atom against 0.65), and can stand apart on it: counted from CH₄ and H₂, it puts a C atom 0.48 eV higher, against at most 0.13 on the pure metals without spin.", "method": "Plane-wave PAW DFT in our DFT code. rev-vdW-DF2 made the structures and vibrations, from starts that learned potentials proposed, and r²SCAN+rVV10, optB88-vdW and RPBE are single points on those structures. optB88-vdW is close kin to rev-vdW-DF2, so their agreement shows little, and RPBE has no dispersion, so it binds large fragments too weakly. A star marks what is adsorbed. Each fragment is alone in its cell on a clean face, where a film that grows is crowded and rough. Energies are electronic, with no zero-point energy unless they say so. The slab is Ni64, with its lowest 32 atoms held, in a cell of 0.85 nm² by 22.5 Å, with a dipole correction. Its k-mesh is 2×2 shifted for structures and 3×3 shifted for energies, which are extrapolated from a Gaussian smearing of 0.2 eV. Each energy had a search for lower electronic states. rev-vdW-DF2's also tested for a magnet, and the other methods have spin only where it found one. Wavenumbers are with the slab held still, so by the reduced mass the stretch of a bond to one of its atoms is too low, by up to about half where that atom is much the lighter. Reactants and products are each at their lowest found, and apart, from runs that aren't among those timed here. Atoms count as bonded within 1.22 times the sum of their covalent radii plus 0.1 Å, and hollows of different stacking aren't told apart.", "search": "The learned potential PET-MAD began 18 scans and 40 guesses with the bonds half made, and refined the lowest, which it also tried at 24 other places. Another learned potential climbed from 32 copies of the lowest tops. DFT tried 3 of the lowest paths, and a lower one may exist. Moves between sites and conformers are taken to be faster than the step. One calculator jumped between all these structures, which is the likely cause of any warning on its trajectory's energy.", "known_errors": ["Against 15 barriers of small molecules on Ru, Rh, Ir and NiAl, derived from measurements (three are those of functionals that match molecular beams, one of them RPBE), the mean absolute error was 0.41 eV (46% of the mean size) in rev-vdW-DF2, 0.50 (55%) in r²SCAN+rVV10, 0.35 (39%) in optB88-vdW and 0.16 (18%) in RPBE. On average rev-vdW-DF2 put the 7 from the gas 0.56 eV (77%) too low, the 5 splittings on the surface 0.29 eV (31%) too low and the 3 recombinations 0.28 eV (22%) too high. In rev-vdW-DF2, 29 differences between them of over 0.2 eV (0.87 on average) were 58% off, and 86% had the right sign. So rev-vdW-DF2 missed our pass mark (0.2 eV and 25%, with differences under 50% off and 85% right in sign). RPBE met it. Trends between faces are barely tested. No measured case had a halogen, a precursor or a large ligand, or was on Mo or a silicide.", "A random 162 steps were searched again on PET-MAD alone, about three times as hard and from another seed. In rev-vdW-DF2 its top was over 0.1 eV lower (about 14% of a typical barrier) in 24, and that much higher in 11. Only 10 of the lower ones were converged saddles that lead to the products, and those were at most 0.5 eV lower.", "As a test of the program alone, VASP made r²SCAN+rVV10 single points on the same structures for 1099 steps of smaller fragments without spin. Its barriers differed from our DFT code's by a mean 0.004 eV (0.6% of their mean size), and by at most 0.03."], "outcome": "The top is a saddle that was converged on DFT's forces, with a negative curvature along its mode. DFT relaxations from its two sides gave the structures before and after it. Those could stop at 0.05 eV/Å, so either may be a shelf and no true minimum.", "top_above_the_reactants_eV": {"rev-vdW-DF2": 0.58, "r²SCAN+rVV10": 0.61, "optB88-vdW": 0.65, "RPBE": 0.7, "range": "0.12 eV, 19% of their mean size (0.07 eV without RPBE)"}, "reaction_energy_eV": {"rev-vdW-DF2": -0.25, "r²SCAN+rVV10": -0.37, "optB88-vdW": -0.23, "RPBE": -0.17, "range": "0.20 eV, 78% of their mean size (0.14 eV without RPBE)", "signs": "agree"}, "rates": {"about": "By transition-state theory, at kT/h over the highest in free energy of the top and the two sides, with no tunnelling, diffusion or count of equivalent paths. Where two fragments meet, a constant is per site, and is to be multiplied by both coverages. The adsorbate's atoms vibrate harmonically on a rigid slab, with imaginary modes and those under 50 cm⁻¹ raised to that, which understates the entropy of what is loosely bound.", "°C": [200, 300, 400], "forward": {"rev-vdW-DF2_zero_point_change_to_the_top_eV": -0.06, "rev-vdW-DF2_prefactor_over_the_top_at_300_°C_per_s": "3.2e+12", "log10_rate_constant_per_s": {"rev-vdW-DF2": [7.0, 8.0, 8.7], "r²SCAN+rVV10": [6.7, 7.7, 8.5], "optB88-vdW": [6.2, 7.4, 8.2], "RPBE": [5.7, 6.9, 7.8], "range": [1.3, 1.1, 0.9], "range_without_RPBE": [0.8, 0.6, 0.5]}}, "backward": {"rev-vdW-DF2_zero_point_change_to_the_top_eV": -0.03, "rev-vdW-DF2_prefactor_over_the_top_at_300_°C_per_s": "5.3e+12", "log10_rate_constant_per_s": {"rev-vdW-DF2": [4.1, 5.7, 6.8], "r²SCAN+rVV10": [2.6, 4.4, 5.7], "optB88-vdW": [3.6, 5.2, 6.4], "RPBE": [3.6, 5.3, 6.4], "range": [1.5, 1.3, 1.1], "range_without_RPBE": [1.5, 1.3, 1.1]}}}, "in_rev-vdW-DF2": {"apart": {"cyclo[CCHCHCHCH]*": "C to 3 Ni; C to 1 Ni (×4)", "CHCHCHCHC*": "C to 3 Ni (×2); C to 1 Ni (×2); H to 1 Ni"}, "along_the_path": {"before": {"eV_against_the_top_on_the_structures_mesh": -0.58, "parting_C1–C2_Å": 1.48, "bonded": "C to 3 Ni; C to 1 Ni (×4)"}, "top": {"eV_against_the_top_on_the_structures_mesh": 0.0, "parting_C1–C2_Å": 1.92, "bonded": "C to 3 Ni; C to 2 Ni; C to 1 Ni (×3)"}, "after": {"eV_against_the_top_on_the_structures_mesh": -0.83, "parting_C1–C2_Å": 2.71, "bonded": "C to 3 Ni (×2); H to 1 Ni; C to 1 Ni (×2)"}}, "at_the_top": {"bonds_to_the_slab_Å": {"C1–Ni(s)": [1.91, 1.96, 1.98], "C2–Ni(s)": [1.95, 2.06], "C4–Ni(s)": [2.01], "C6–Ni(s)": [2.23], "C8–Ni(s)": [1.98]}, "own_bonds_Å": {"C1–C2": 1.92, "C2–H3": 1.1, "C2–C4": 1.44, "C4–H5": 1.09, "C4–C6": 1.45, "C6–H7": 1.09, "C1–C8": 1.44, "C6–C8": 1.46, "C8–H9": 1.09}, "bader_charge_e": -0.7, "bader_charges_e": {"C1": -0.4, "C2": -0.28, "H3": 0.07, "C4": -0.08, "H5": 0.06, "C6": -0.11, "H7": 0.07, "C8": -0.09, "H9": 0.06}, "work_function_eV": {"clean": 5.33, "with_it": 4.47}, "d_band_centre_of_the_bonded_atoms_when_clean_eV": -1.46, "moment_of_the_cell_μB": {"clean": 41.45, "with_it": 39.71}, "largest_move_of_a_slab_atom_Å": 0.19, "wavenumbers_cm-1": "355i 124 187 242 270 402 455 522 546 620 677 736 773 800 855 949 977 1037 1109 1131 1251 1304 1332 2947 3040 3051 3063", "structure_Å": "C1 0.00 0.00 1.34; C2 1.91 -0.05 1.61; H3 2.47 0.71 2.17; C4 2.06 -1.42 2.03; H5 2.91 -1.73 2.64; C6 0.83 -2.19 2.05; H7 0.76 -3.11 2.65; C8 -0.31 -1.30 1.89; H9 -1.28 -1.54 2.32; Ni(s) -0.21 -1.36 -0.08; Ni(s) -1.32 0.87 0.19; Ni(s) 1.12 0.87 0.08; Ni(s) 2.44 -1.30 0.06; Ni(s) 1.10 -3.39 0.19"}}, "run_times": ["a search for a fragment's poses with the learned potential PET-MAD (73 atoms): 522 s on 16 vCPUs (Intel Xeon).", "a search for a step's saddles with the learned potential PET-MAD (73 atoms): 745 s on 16 vCPUs (Intel Xeon).", "rev-vdW-DF2 search for a saddle and its ends in our DFT code, with the learned potential PET-MAD choosing the steps (73 atoms): 1,166 s on 16 vCPUs (AMD EPYC).", "rev-vdW-DF2 relaxation of a slab in our DFT code (64 atoms): 78 s on 16 vCPUs (AMD EPYC).", "rev-vdW-DF2 single point on a slab in our DFT code, with a search for lower electronic states, 3 runs (64 to 73 atoms): 138 to 168 s each on 16 vCPUs (AMD EPYC, Intel Xeon).", "r²SCAN+rVV10 single point on a slab in our DFT code, with a search for lower electronic states, 2 runs (64 to 73 atoms): 550 to 670 s each on 16 vCPUs (AMD EPYC, Intel Xeon).", "optB88-vdW single point on a slab in our DFT code, with a search for lower electronic states, 2 runs (64 to 73 atoms): 158 to 163 s each on 16 vCPUs (AMD EPYC).", "RPBE single point on a slab in our DFT code, with a search for lower electronic states, 2 runs (64 to 73 atoms): 121 to 316 s each on 16 vCPUs (AMD EPYC, Intel Xeon).", "searches for saddles and their ends with a learned potential, and not DFT (73 atoms): 19 s on one shared H100.", "rev-vdW-DF2 force constants of an adsorbate by finite differences in our DFT code, 2 runs (73 atoms): 632 to 727 s each on 16 vCPUs (AMD EPYC, Intel Xeon)."]}